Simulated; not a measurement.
{"formula": "Mg8NiCu2", "space_group": "C2/m", "property": "orbital make-up of the electronic states", "method": {"name": "r²SCAN, with Löwdin's projections of the states", "program": "our DFT code", "known_error": "In our tests on 61 crystals, our DFT code and VASP agreed within 0.05 eV on a centre and 1 point on a share nine times in ten, but another choice of orbitals often changes a share by 10 to 60% of itself, and typically moves a centre by 0.1 eV, or by 0.3 for an early metal's d and 0.7 for a metal's p."}, "notes": ["Our DFT code projects the states on free atoms' orbitals, made orthogonal by Löwdin's method, and our own script averages over energy, so counts and shares are approximate.", "A shell's centre is the mean energy of the middle 80% of its filled states, over all its element's atoms, and its marks are the means around their 10% and 90% points. Its count includes its share of the bonds, so a formally empty shell has one too.", "Energies are from the Fermi level, and states are counted down to −12 eV. A shell may have gaps between its marks, so its centre is a mean and needn't be a level. Weight in a distant band can pull a mark far out, and the centre too.", "Densities of states are of both spins, and are converged to about 5%, except beside narrow peaks and in dips. Those at the Fermi level are averaged over about 0.1 eV, so beside a steep edge they take in its tail."], "caution": "Some of these results are doubtful; see the notes after them.", "structure": {"cell": {"a": 14.966, "b": 4.517, "c": 6.374, "beta": 112.06}, "sites": [["Mg", "4i", 0.1005, 0, 0.4378], ["Mg", "4i", 0.1637, 0, 0.9386], ["Mg", "4i", 0.3111, 0, 0.73], ["Mg", "4i", 0.4767, 0, 0.2168], ["Ni", "2a", 0, 0, 0], ["Cu", "4i", 0.3186, 0, 0.3195]], "relaxed_in": "r²SCAN", "starting_structure": "a calculated one from the Alexandria database"}, "values": {"filled_shells": {"Ni 3d": {"electrons_per_atom": 9.2, "centre_eV": -1.48, "lower_mark_eV": -2.1, "upper_mark_eV": -0.9}, "Cu 3d": {"electrons_per_atom": 9.9, "centre_eV": -3.22, "lower_mark_eV": -3.6, "upper_mark_eV": -2.8}}, "states_at_the_fermi_level_per_eV_per_atom": 0.36, "mean_states_per_eV_per_atom_in_ranges_from_the_fermi_level": {"−1.5 to 0 eV": 0.61, "−0.3 to 0 eV": 0.39, "0 to 0.3 eV": 0.35, "0 to 1.5 eV": 0.32}, "shares_at_the_fermi_level_percent": {"Ni 3d": 13, "Cu 3d": 2, "the rest": 85}, "states_at_the_fermi_level_per_eV_per_atom_of_its_element": {"Ni 3d": 0.5, "Cu 3d": 0.04}}, "ground_state": {"method": "r²SCAN", "program": "our DFT code", "energy_above_hull_meV_per_atom": 68, "magnetic_order": "none"}, "notes_on_the_results": {"notes": ["Within 1.5 eV of the Fermi level the density of states, per eV and atom and averaged over about 0.1 eV, is highest (1.45) at the lower end of that range. Within 1.5 eV of the Fermi level it is lowest (0.29) at +1.35 eV.", "The rest of the states lies in shells that aren't named, such as most elements' outer s, or in no orbital, as between the atoms. At the Fermi level it is so large that the named shells are a poor description. Most metals' empty p shells aren't projected on, so their neighbours' counts and shares take in part of that weight."]}, "run_times": {"this_property": ["Our DFT code, r²SCAN single point with density of states (11 atoms, 384 k-points, 2,475-point k-mesh for the density of states): 64 s on 16 vCPUs (AMD EPYC)."]}}